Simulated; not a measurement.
{"formula": "Bi2S3", "space_group": "R-3m", "property": "surface energy and band edges", "of": {"face": "(0 0 0 1)", "termination": "S, with Bi at 1.43 Å beneath it as cut"}, "method": {"name": "r²SCAN+rVV10 on a slab, with HSE06 for the band edges that are marked so", "program": "dft", "known_error": "In our tests on ten faces, ionisation energies were on average 0.4 eV off in HSE06 and 0.8 in r²SCAN, and up to 1.1 and 1.7 too low (MgO), and seven faces' affinities 0.3 and 0.4 eV off on average, and up to 0.9 and 1.2; the surface energy is untested."}, "notes": ["Layers, chains or molecules can stay where the learned potential left them, with forces under the limit, so the outer atoms' moves are unsure.", "The cut breaks no bond between nearest neighbours.", "The slab is bare and stoichiometric. A learned potential (PET-OMat) chose its cut and starting positions, from which r²SCAN+rVV10 relaxed it, with its middle held. A reconstruction may have been missed.", "The remaining notes are on the crystal's structure and ground state.", "The ground state's two gaps alone don't show whether spin–orbit coupling has inverted the bands.", "Without spin–orbit coupling, the gap in r²SCAN+rVV10 of a compound of Pb, Bi or Po can be far wider than the real one, as it is in PbTe and Bi₂Te₃.", "With spin–orbit coupling a gap in r²SCAN+rVV10 is usually too narrow, unless the bands are inverted, so it needn't be nearer the real one than the gap without."], "caution": "Some of these results are doubtful; see the notes after them.", "structure": {"cell": {"a": 4.017, "c": 28.092}, "sites": [["Bi", "6c", 0, 0, 0.3997], ["S", "3a", 0, 0, 0], ["S", "6c", 0, 0, 0.216]], "relaxed_in": "r²SCAN+rVV10", "starting_structure": "a guess, made by putting other elements into another crystal's structure, and relaxing or resizing it with learned potentials", "slab": {"atoms": 15, "thickness_A": 28.1, "surface_cell": {"a": 4.02, "b": 4.02, "gamma": 120.0}}}, "values": {"surface_energy_J_per_m2": 0.14, "cleavage_energy_meV_per_A2": 17.9, "ionisation_energy_eV": 6.3, "electron_affinity_eV": 5.32, "ionisation_energy_hse06_eV": 6.54, "electron_affinity_hse06_eV": 5.25, "gap_at_face_eV": 0.98, "tensile_surface_stress_averaged_over_directions_N_per_m": 0.1, "outer_atoms_move_out_from_slab_middle_A": {"S": 0.0}}, "ground_state": {"method": "r²SCAN+rVV10", "program": "dft", "energy_above_hull_meV_per_atom": 33, "magnetic_order": "none"}, "notes_on_the_results": {"notes": ["The values leave out spin–orbit coupling, which takes the crystal's gap from 0.98 to 0.37 eV, and can move both band edges. If it inverts the bands, the real face may have states that cross the gap.", "The remaining notes are on the crystal's structure and ground state.", "The crystal lies 33 meV per atom above another structure of this formula, a measured one (COD 9003474) in space group Pnma."]}, "run_times": {"this_property": ["The learned potential PET-OMat, first guess at the structure, which DFT may not use (5 atoms): 12 s on 4 vCPUs (AMD EPYC).", "The learned potential PET-OMat, screening and relaxations of candidate slabs (at most 128 atoms, 14 faces): 2.8 min on 16 vCPUs (AMD EPYC).", "r²SCAN+rVV10 relaxation in a fixed cell (10 atoms, 36 k-points, cell with vacuum, 4 steps): 12 s on 4 vCPUs (AMD EPYC).", "r²SCAN+rVV10 relaxation in a fixed cell (15 atoms, 36 k-points, cell with vacuum, 2 steps): 9 s on 16 vCPUs (AMD EPYC).", "r²SCAN+rVV10 single point, 4 runs: from 6 s (10 atoms, 16 k-points, cell with vacuum) to 12 s (15 atoms, 49 k-points, cell with vacuum) on 4 vCPUs (AMD EPYC), summing to 34 s.", "r²SCAN+rVV10 single point with band energies (15 atoms, 49 k-points, bands at 16 k-points, cell with vacuum): 7 s on 16 vCPUs (AMD EPYC).", "r²SCAN+rVV10 single point with band energies, 2 runs (5 atoms, bands at 1 k-point): 6 s (121 k-points) and 6 s (147 k-points) on 4 vCPUs (AMD EPYC).", "HSE06 single point with band energies (5 atoms, 121 k-points, bands at 4 k-points): 12 s on 16 vCPUs (AMD EPYC).", "HSE06 single point (10 atoms, 16 k-points, cell with vacuum): 9 s on 16 vCPUs (AMD EPYC).", "Together these used 59 vCPU-minutes."]}}